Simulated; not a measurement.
{"formula": "BaZn2", "space_group": "C2/m", "property": "Bader charges", "method": {"name": "r²SCAN, with Bader's analysis of the density", "program": "our DFT code", "known_error": "In our tests on over 100 crystals, our DFT code's and VASP's mean charges of an element differed by 0.01 e in the median, and by about 0.3 e at most, in perchlorates, where our DFT code's match a calculation with all the electrons."}, "notes": ["Sites are numbered by element in the order of the structure's list, and are given only where an element's atoms differ by 0.05 e or more.", "A Bader charge is not an oxidation state: in a salt it's usually smaller, and in an alloy it also counts how the atoms share the space.", "Our own script averages the atoms' charges, and gives any maximum of the density on a bond between two like atoms of a non-metal or metalloid to those atoms.", "Electrons between the atoms, as in an electride, count as an atom's unless the density has a maximum there."], "structure": {"cell": {"a": 10.66, "b": 4.629, "c": 6.929, "beta": 96.13}, "sites": [["Ba", "4i", 0.1223, 0, 0.3148], ["Zn", "4i", 0.1881, 0, 0.8509], ["Zn", "4i", 0.3998, 0, 0.0939]], "relaxed_in": "r²SCAN", "starting_structure": "a calculated one from the Alexandria database"}, "values": {"mean_charges_e": {"Ba": 1.12, "Zn": -0.56}, "charges_of_unlike_sites_e": {"Zn1": -0.59, "Zn2": -0.53}, "mean_basin_volumes_Å3": {"Ba": 32.3, "Zn": 26.3}}, "ground_state": {"method": "r²SCAN", "program": "our DFT code", "energy_above_hull_meV_per_atom": 41, "magnetic_order": "none"}, "notes_on_the_results": {"notes": ["The remaining notes are on the crystal's structure and ground state.", "Another structure of this formula, one from the Materials Project in space group C2/c, lies 16 meV per atom below the crystal."]}, "run_times": {"this_property": ["Our DFT code, r²SCAN single point with Bader charges (6 atoms, 576 k-points): 51 s on 4 vCPUs (Intel Xeon)."]}}